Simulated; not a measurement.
{"formula": "Ca2Ni3Ge", "space_group": "R-3m", "property": "Bader charges", "method": {"name": "r²SCAN, with Bader's analysis of the density", "program": "our DFT code", "known_error": "In our tests on over 100 crystals, our DFT code's and VASP's mean charges of an element differed by 0.01 e in the median, and by about 0.3 e at most, in perchlorates, where our DFT code's match a calculation with all the electrons."}, "notes": ["A Bader charge is not an oxidation state: in a salt it's usually smaller, and in an alloy it also counts how the atoms share the space.", "Our own script averages the atoms' charges, and gives any maximum of the density on a bond between two like atoms of a non-metal or metalloid to those atoms.", "Electrons between the atoms, as in an electride, count as an atom's unless the density has a maximum there."], "structure": {"cell": {"a": 5.253, "c": 11.987}, "sites": [["Ca", "6c", 0, 0, 0.3748], ["Ni", "9d", 0.5, 0, 0.5], ["Ge", "3a", 0, 0, 0]], "relaxed_in": "r²SCAN", "starting_structure": "a calculated one from the Alexandria database"}, "values": {"mean_charges_e": {"Ca": 1.27, "Ni": -0.61, "Ge": -0.69}, "mean_basin_volumes_Å3": {"Ca": 12.7, "Ni": 16.8, "Ge": 19.7}}, "ground_state": {"method": "r²SCAN", "program": "our DFT code", "energy_above_hull_meV_per_atom": 64, "magnetic_order": "none"}, "run_times": {"this_property": ["Our DFT code, r²SCAN single point with Bader charges (6 atoms, 10×10×10 k-mesh): 24 s on 4 vCPUs (Intel Xeon)."]}}